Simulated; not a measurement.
{"formula": "C14H10O6U", "space_group": "C2/m", "property": "orbital make-up of the electronic states", "method": {"name": "r²SCAN+rVV10, with Löwdin's projections of the states", "program": "our DFT code", "known_error": "In our tests on 61 crystals, our DFT code and VASP agreed within 0.05 eV on a centre and 1 point on a share nine times in ten, but another choice of orbitals often changes a share by 10 to 60% of itself, and typically moves a centre by 0.1 eV, or by 0.3 for an early metal's d and 0.7 for a metal's p."}, "notes": ["Our DFT code projects the states on free atoms' orbitals, made orthogonal by Löwdin's method, and our own script averages over energy, so counts and shares are approximate.", "A shell's centre is the mean energy of the middle 80% of its filled states, over all its element's atoms, and its marks are the means around their 10% and 90% points. Its count includes its share of the bonds, so a formally empty shell has one too.", "What a shell has below the lowest energy that is counted, as in the 2s bands of N, O and F, is left out, so its count can be short.", "Energies are from the valence-band top, and states are counted down to −12 eV. A shell may have gaps between its marks, so its centre is a mean and needn't be a level. Weight in a distant band can pull a mark far out, and the centre too.", "In reality the 5f states of U are much changed by spin–orbit coupling and by correlation, which are left out, so their figures are only a rough guide.", "The shares of the highest filled and the lowest empty state are means over any states that are degenerate with them. Those within 0.3 eV can differ, since a flatter band nearby can outweigh that state.", "The rest of the states lies in shells that aren't named, such as most elements' outer s, or in no orbital, as between the atoms. Most metals' empty p shells aren't projected on, so their neighbours' counts and shares take in part of that weight.", "The d shell of U is wide enough to take in part of the neighbours' states, so its weight in the filled states can be too high.", "The remaining notes are on the crystal's structure and ground state.", "The gap in r²SCAN+rVV10 is typically 20 to 30% too narrow, by our tests.", "With spin–orbit coupling a gap in r²SCAN+rVV10 is usually too narrow, so it needn't be nearer the real one than the gap without."], "caution": "The crystal's structure or ground state is in some doubt; see the notes after the results.", "structure": {"cell": {"a": 7.046, "b": 17.527, "c": 5.348, "beta": 98.43}, "sites": [["U", "2a", 0, 0, 0], ["H", "4h", 0, 0.431, 0.5], ["H", "8j", 0.1347, 0.2186, 0.8842], ["H", "8j", 0.1372, 0.3608, 0.8844], ["C", "4h", 0, 0.1262, 0.5], ["C", "4h", 0, 0.2105, 0.5], ["C", "4h", 0, 0.3692, 0.5], ["C", "8j", 0.0762, 0.2504, 0.7173], ["C", "8j", 0.0772, 0.3295, 0.7167], ["O", "4i", 0.2492, 0, 0.1166], ["O", "8j", 0.0492, 0.0914, 0.707]], "relaxed_in": "r²SCAN+rVV10", "starting_structure": "a measured one from the Crystallography Open Database"}, "values": {"filled_shells": {"U 6d": {"electrons_per_atom": 1.7, "centre_eV": -4.09, "lower_mark_eV": -7.9, "upper_mark_eV": -2.2}, "U 5f": {"electrons_per_atom": 2.7, "centre_eV": -2.22, "lower_mark_eV": -4.9, "upper_mark_eV": -1.1}, "H 1s": {"electrons_per_atom": 0.7, "centre_eV": -5.17, "lower_mark_eV": -9.4, "upper_mark_eV": -2.4}, "C 2p": {"electrons_per_atom": 2.7, "centre_eV": -4.27, "lower_mark_eV": -9.0, "upper_mark_eV": -0.6}, "O 2p": {"electrons_per_atom": 4.5, "centre_eV": -3.34, "lower_mark_eV": -7.3, "upper_mark_eV": -1.4}}, "shares_within_0.3_eV_of_the_valence_band_top_percent": {"C 2p": 98, "O 2p": 1}, "shares_within_0.3_eV_of_the_conduction_band_bottom_percent": {"U 5f": 94, "O 2p": 2, "C 2p": 2, "the rest": 1}, "shares_of_the_highest_filled_state_percent": {"C 2p": 99, "O 2p": 1}, "shares_of_the_lowest_empty_state_percent": {"U 5f": 91, "C 2p": 8, "O 2p": 1, "the rest": 1}}, "ground_state": {"method": "r²SCAN+rVV10", "program": "our DFT code", "energy_above_hull_meV_per_atom": 181, "magnetic_order": "none"}, "notes_on_the_results": {"notes": ["The remaining notes are on the crystal's structure and ground state.", "Its volume ends 7% smaller and its cell's a ends 8% shorter than in the measured structure from which it began. The calculation leaves out thermal and zero-point expansion."]}, "run_times": {"this_property": ["Our DFT code, r²SCAN+rVV10 single point with density of states (31 atoms, 80 k-points, 891-point k-mesh for the density of states): 58 s on 16 vCPUs (AMD EPYC)."]}}